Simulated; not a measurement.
{"formula": "La2Ni5B4", "space_group": "C2/m", "property": "plasma frequency and Fermi velocity", "method": {"name": "r²SCAN", "program": "The DFT code and BoltzTraP2 26.3.1", "known_error": "In our tests on 28 metals, its plasma frequencies missed the measured ones by 13% in the median and were mostly too high, most of all in the magnets Fe and FeSn, at 1.7 and 2.6 times the measured."}, "notes": ["BoltzTraP2 interpolated the bands from 409 irreducible k-points. The sums over the Fermi surface are at 300 K, without spin–orbit coupling. The plasma frequency is Drude's, unscreened. All electrons are taken to have one mean free path λ, which isn't calculated. Correlations that make electrons heavier are left out."], "structure": {"cell": {"a": 9.752, "b": 5.122, "c": 6.782, "beta": 124.88}, "sites": [["La", "4i", 0.2744, 0, 0.8527], ["Ni", "2a", 0, 0, 0], ["Ni", "8j", 0.0776, 0.2525, 0.3746], ["B", "4i", 0.2213, 0, 0.3404], ["B", "4i", 0.403, 0, 0.3646]], "relaxed_in": "r²SCAN", "starting_structure": "a measured one from the Crystallography Open Database"}, "values": {"plasma_frequency_eV": 2.76, "rms_fermi_velocity_1e5_m_per_s": 2.98, "resistivity_times_mean_free_path_1e-16_ohm_m2": 20.7, "lowest_plasma_frequency_eV": 1.87, "highest_plasma_frequency_eV": 3.33, "resistivity_times_mean_free_path_along_best_axis_1e-16_ohm_m2": 15.8, "resistivity_times_mean_free_path_along_worst_axis_1e-16_ohm_m2": 39.2}, "ground_state": {"method": "r²SCAN", "program": "dft", "energy_above_hull_meV_per_atom": 3, "magnetic_order": "none"}, "notes_on_the_results": {"notes": ["The plasma frequency is 3.33 eV at 5° from a, 2.89 along b and 1.87 at 5° from the normal to the ab plane, with a root mean square of 2.76.", "The resistivity times λ is 15.8 × 10⁻¹⁶ Ω m² at 9° from a, 17.8 along b and 39.2 at 9° from the normal to the ab plane, with a harmonic mean of 20.7."]}, "run_times": {"this_property": ["r²SCAN single point with band energies, 3 runs (11 atoms, 320 k-points): from 13 s (bands at 409 k-points) to 33 s (bands at 320 k-points) on 16 vCPUs, summing to 73 s.", "BoltzTraP2, band interpolation and Boltzmann transport, 2 runs (11 atoms): 4 s (5 bands, 160 irreducible k-points) and 4 s (6 bands, 409 irreducible k-points) on 4 vCPUs (AMD EPYC).", "Together these used 20 vCPU-minutes."]}}